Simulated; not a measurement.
{"formula": "Co2HfSi", "space_group": "Fm-3m", "property": "plasma frequency and Fermi velocity", "method": {"name": "r²SCAN", "program": "The DFT code and BoltzTraP2 26.3.1", "known_error": "In our tests on 28 metals, its plasma frequencies missed the measured ones by 13% in the median and were mostly too high, most of all in the magnets Fe and FeSn, at 1.7 and 2.6 times the measured."}, "notes": ["BoltzTraP2 interpolated the bands from 145 irreducible k-points. The sums over the Fermi surface are at 300 K, without spin–orbit coupling. The plasma frequency is Drude's, unscreened. All electrons are taken to have one mean free path λ, which isn't calculated. Correlations that make electrons heavier are left out.", "These are the figures of the magnetic order that is given, and can change much with that order.", "The remaining notes are on the crystal's structure and ground state.", "r²SCAN puts the magnetic metals Cr, Fe and Co too low in energy beside many of their compounds, so one that has been made can seem unstable, most of all where that element is among its competing phases.", "r²SCAN can give a metal moments that are too large, or that the real one lacks, and can choose the wrong order."], "structure": {"cell": {"a": 5.919}, "sites": [["Co", "8c", 0.25, 0.25, 0.25], ["Hf", "4a", 0, 0, 0], ["Si", "4b", 0.5, 0.5, 0.5]], "relaxed_in": "r²SCAN", "starting_structure": "a calculated one from the Alexandria database"}, "values": {"plasma_frequency_eV": 3.2, "rms_fermi_velocity_1e5_m_per_s": 5.48, "resistivity_times_mean_free_path_1e-16_ohm_m2": 26.8, "spin_polarisation_of_current_percent": 100}, "ground_state": {"method": "r²SCAN", "program": "dft", "energy_above_hull_meV_per_atom": 70, "magnetic_order": "ferromagnetic"}, "notes_on_the_results": {"notes": ["The mean plasma frequency is 3.20 eV for the majority spin and 0.00 eV for the minority spin, which add in squares. In these sums the two spins have 0.17 and 0.00 states per eV and atom. With one relaxation time, the current's spin polarisation is 100%, in favour of the majority spin."]}, "run_times": {"this_property": ["r²SCAN single point with band energies, 3 runs (4 atoms, 16×16×16 k-mesh, spin-polarised): from 22 s (bands at 56 k-points) to 32 s (bands at 320 k-points) on 4 vCPUs (Intel Xeon), summing to 76 s.", "BoltzTraP2, band interpolation and Boltzmann transport, 2 runs (4 atoms, 3 bands): 6 s (56 irreducible k-points) and 6 s (145 irreducible k-points) on 4 vCPUs (AMD EPYC).", "Together these used 5.9 vCPU-minutes."]}}